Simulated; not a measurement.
{"material": "YCu4Al8", "space_group": "I4/mmm (139)", "method": "Plane-wave PAW DFT in our DFT code, on a perfect, fully ordered crystal, which may really be disordered, or stable only at another pressure or temperature. The main method, r²SCAN, relaxed it at 0 K within its space group, and searched its primitive cell for a lower electronic or magnetic state. Its Fermi surface is in r²SCAN, PBEsol, LAK (the meta-GGA of Lebeda, Aschebrock and Kümmel), HSE06 and r²SCAN with spin–orbit coupling, all from that structure and any moments, with no further search. Spin–orbit coupling is left out unless it's named. The interpolated bands were cut into sheets at a row of energies, for a thermal mean at 295 K, and Chambers's formula was summed over the electrons' semiclassical orbits on them, without magnetic breakdown. Except in any section on phonons, the scattering isn't calculated. Every state is assumed to have either the same mean free path λ or the same relaxation time, whose size then cancels from the weak-field Hall coefficient. In r²SCAN, PBEsol, LAK, HSE06 and r²SCAN with spin–orbit coupling the sheets are the program's coarser ones, since the run with the usual ones failed. The Hall tensors for assumed scattering in r²SCAN, PBEsol, LAK, HSE06 and r²SCAN with spin–orbit coupling, at 295 K, and any bands' parts of them, come instead from further runs, in which our own code summed the weak-field limit of Chambers's formula over the sheets' triangles, with no orbits. Those sheets were cut at the usual accuracy, though in PBEsol, LAK and r²SCAN with spin–orbit coupling without the program's optional refinement.", "definitions": "The Hall tensor R is that of E = (R B) × J, and is negative for electrons. Its mean is a third of its trace. The Hall density is 1/|eR|, from that mean, and counts the carriers only for a single round pocket. ρλ is the resistivity times an equal path, and its mean is that of the mean conductivity. The Hall mobility is the size of the mean R over the mean resistivity, so in an anisotropic metal it mixes directions. It's left out where the anisotropy is extreme, or puts it above the mobility for every choice of axes. The ballistic conductance is per area of the named plane. x lies along a, y in the plane of a and b, and z at right angles to both.", "tests": "Our tests, as shares of a Hall tensor's largest component (or of 0.5e-10 m³/C, if that is more), for assumed scattering: in the main method, finer meshes and sheets moved about 4,000 metals' tensors at 0 K by a median 0.3%, about one in 100 by over 10%, and the worst by 56%. Our own sum over the triangles stands in for the orbits where the usual sheets failed, where ρλ differs over tenfold between directions, or where the tensors at 0 and 295 K lie very far apart. In PBEsol, VASP with BoltzTraP2 repeated 131 cells of up to 8 atoms within a median 2.5% for equal paths and 5% for equal times, though a tenth were over about 20% off, and the worst 73%. The finer settings moved the mean transverse magnetoresistance at 100 T nm by a median 0.3% of itself and up to 20%, where it's over 0.001%. HSE06's k-mesh is twice as coarse as the others', and neither it nor the phonons' meshes were tested.", "lab_check": "Our Hall coefficients missed their lab check, which was fixed beforehand for equal paths. In 15 nonmagnetic compounds at room temperature, two of them silicides and none an aluminide, the main method's differed from the measured ones by a median 59%, with one sign wrong, and 5 of 14 elements' signs were wrong too. For equal times the compounds' differed by 57%, with no sign wrong. With the phonons' own scattering they differed by 39%, with no sign wrong, in the 14 that gave a value. Most of the measurements are of films or were read off figures, and three doubtful ones were left out. Other studies of three of our worst misses, which we looked for only afterwards, differ from those used by up to tenfold and lie nearer to ours, so these figures may overstate our errors up to twofold.", "series": ["Crystals in I4/mmm with 4+4 Al, 4 Cu and 1 X in the primitive cell: Hall coefficients"], "doubts": ["Some of these results are doubtful; see the notes after them."], "with_the_phonons'_scattering": "Its phonons weren't calculated, so its stability is unchecked too.", "Hall_coefficient_at_295_K_for_assumed_scattering_1e-10_m3_C": {"r²SCAN": {"equal_mean_free_paths": {"field along a": 1.52, "field along c": -2.21, "mean": 0.276}, "equal_relaxation_times": {"field along a": 4.58, "field along c": 1.64, "mean": 3.6}}, "PBEsol": {"equal_mean_free_paths": {"field along a": 1.56, "field along c": -2.15, "mean": 0.32}, "equal_relaxation_times": {"field along a": 4.92, "field along c": 1.49, "mean": 3.77}}, "LAK": {"equal_mean_free_paths": {"field along a": 1.7, "field along c": -2.47, "mean": 0.309}, "equal_relaxation_times": {"field along a": 4.77, "field along c": 1.34, "mean": 3.63}}, "HSE06": {"equal_mean_free_paths": {"field along a": 2.39, "field along c": -2.31, "mean": 0.825}, "equal_relaxation_times": {"field along a": 5.46, "field along c": 0.747, "mean": 3.89}}, "r²SCAN with spin–orbit coupling": {"equal_mean_free_paths": {"field along a": 1.53, "field along c": -2.15, "mean": 0.305}, "equal_relaxation_times": {"field along a": 4.57, "field along c": 1.64, "mean": 3.59}}}, "its_mean_for_equal_paths": {"sign": "All 5 methods with a value have it positive, though they share that assumption.", "range_across_methods_1e-10_m3_C": 0.549, "as_percent_of_their_mean_size": 130.0}, "from_that_mean": {"r²SCAN": {"sign": "as of holes", "Hall_density_1e22_per_cm3": 22.6, "Hall_density_per_atom": 3.38, "Hall_mobility_for_each_nm_of_path_cm2_V_s": 0.159}, "PBEsol": {"sign": "as of holes", "Hall_density_1e22_per_cm3": 19.5, "Hall_density_per_atom": 2.92, "Hall_mobility_for_each_nm_of_path_cm2_V_s": 0.186}, "LAK": {"sign": "as of holes", "Hall_density_1e22_per_cm3": 20.2, "Hall_density_per_atom": 3.02, "Hall_mobility_for_each_nm_of_path_cm2_V_s": 0.175}, "HSE06": {"sign": "as of holes", "Hall_density_1e22_per_cm3": 7.57, "Hall_density_per_atom": 1.13, "Hall_mobility_for_each_nm_of_path_cm2_V_s": 0.461}, "r²SCAN with spin–orbit coupling": {"sign": "as of holes", "Hall_density_1e22_per_cm3": 20.5, "Hall_density_per_atom": 3.07, "Hall_mobility_for_each_nm_of_path_cm2_V_s": 0.175}}, "by_band_in_r²SCAN_for_equal_paths": {"about": "The bands near the Fermi level, upwards in energy, but for those with next to no part. Two that a screw axis sticks together on a face of the zone count as one.", "bands": [{"percent_of_the_conductivity": 0.1, "part_of_the_mean_Hall_coefficient_1e-10_m3_C": 0.053}, {"percent_of_the_conductivity": 16.7, "part_of_the_mean_Hall_coefficient_1e-10_m3_C": 4.28}, {"percent_of_the_conductivity": 75.5, "part_of_the_mean_Hall_coefficient_1e-10_m3_C": -1.82}, {"percent_of_the_conductivity": 7.7, "part_of_the_mean_Hall_coefficient_1e-10_m3_C": -2.24}]}, "magnetoresistance": {"about": "The rise of the resistivity in a field, in % and to no finer than 0.001, for equal paths. It depends only on the field times the path. A mean is over fields and currents along x, y and z. These values have no lab check.", "transverse_mean": {"r²SCAN": {"100 T nm": 3.4, "1000 T nm": 83.0}, "PBEsol": {"100 T nm": 3.6, "1000 T nm": 84.0}, "LAK": {"100 T nm": 3.3, "1000 T nm": 82.0}, "HSE06": {"100 T nm": 3.2, "1000 T nm": 78.0}, "r²SCAN with spin–orbit coupling": {"100 T nm": 3.4, "1000 T nm": 83.0}}, "longitudinal_mean": {"r²SCAN": {"100 T nm": 1.6, "1000 T nm": 23.0}, "PBEsol": {"100 T nm": 1.7, "1000 T nm": 24.0}, "LAK": {"100 T nm": 1.5, "1000 T nm": 22.0}, "HSE06": {"100 T nm": 1.4, "1000 T nm": 21.0}, "r²SCAN with spin–orbit coupling": {"100 T nm": 1.6, "1000 T nm": 23.0}}, "in_r²SCAN_at_100_T_nm": {"field along x": {"current along x": 1.6, "current along y": 3.6, "current along z": 3.4}, "field along y": {"current along x": 3.6, "current along y": 1.6, "current along z": 3.4}, "field along z": {"current along x": 3.2, "current along y": 3.2, "current along z": 1.7}}}, "Fermi_surface": {"r²SCAN": {"rho_lambda_1e-16_ohm_m2": {"along a": 17.9, "along c": 16.5, "mean": 17.4}, "mean_speed_1e5_m_s": 7.13, "ballistic_conductance_1e15_S_m2": {"(001)": 0.453, "(100)": 0.408, "(110)": 0.439, "(101)": 0.439, "(111)": 0.435}}, "PBEsol": {"rho_lambda_1e-16_ohm_m2": {"along a": 17.4, "along c": 16.8, "mean": 17.2}, "mean_speed_1e5_m_s": 6.91, "ballistic_conductance_1e15_S_m2": {"(001)": 0.453, "(100)": 0.415, "(110)": 0.451, "(101)": 0.441, "(111)": 0.437}}, "LAK": {"rho_lambda_1e-16_ohm_m2": {"along a": 18.1, "along c": 16.9, "mean": 17.7}, "mean_speed_1e5_m_s": 7.2, "ballistic_conductance_1e15_S_m2": {"(001)": 0.444, "(100)": 0.402, "(110)": 0.434, "(101)": 0.431, "(111)": 0.428}}, "HSE06": {"rho_lambda_1e-16_ohm_m2": {"along a": 17.7, "along c": 18.2, "mean": 17.9}, "mean_speed_1e5_m_s": 8.33, "ballistic_conductance_1e15_S_m2": {"(001)": 0.425, "(100)": 0.402, "(110)": 0.442, "(101)": 0.416, "(111)": 0.416}}, "r²SCAN with spin–orbit coupling": {"rho_lambda_1e-16_ohm_m2": {"along a": 17.9, "along c": 16.6, "mean": 17.4}, "mean_speed_1e5_m_s": 7.12, "ballistic_conductance_1e15_S_m2": {"(001)": 0.452, "(100)": 0.407, "(110)": 0.439, "(101)": 0.439, "(111)": 0.435}}}, "at_0_K": {"Hall_coefficient_1e-10_m3_C": {"r²SCAN": {"equal_mean_free_paths": {"field along a": 1.36, "field along c": -3.18, "mean": -0.152}, "equal_relaxation_times": {"field along a": 4.17, "field along c": 1.16, "mean": 3.16}}}, "largest_change_of_a_component_with_finer_meshes_and_sheets_in_r²SCAN": {"equal_mean_free_paths": {"1e-10_m3_C": 0.003, "percent_of_the_largest_component": 0.1}, "equal_relaxation_times": {"1e-10_m3_C": 0.009, "percent_of_the_largest_component": 0.2}}}, "copper_calculated_likewise": {"Hall_coefficient_at_295_K_1e-10_m3_C": {"with_the_phonons'_scattering": {"r²SCAN": -0.399, "PBEsol": -0.389, "RPBE": -0.477}, "equal_mean_free_paths": {"r²SCAN": -0.357, "PBEsol": -0.358, "LAK": -0.35, "HSE06": -0.375}, "equal_relaxation_times": {"r²SCAN": -0.452, "PBEsol": -0.453, "LAK": -0.444, "HSE06": -0.472}}, "transverse_magnetoresistance_at_100_T_nm_percent": {"r²SCAN": 0.027, "PBEsol": 0.027, "LAK": 0.027, "HSE06": 0.028}}, "structure_in_r²SCAN": {"conventional_cell": {"lengths_A": [8.7418, 8.7418, 5.0949], "angles_deg": [90.0, 90.0, 90.0]}, "primitive_vectors_A": [[-4.3709, 4.3709, 2.5474], [4.3709, -4.3709, 2.5474], [4.3709, 4.3709, -2.5474]], "fractional_sites": [["Y", 0.0, 0.0, 0.0], ["Cu", 0.5, 0.5, 0.5], ["Cu", 0.0, 0.0, 0.5], ["Cu", 0.5, 0.0, 0.0], ["Cu", 0.0, 0.5, 0.0], ["Al", 0.0, 0.3483, 0.3483], ["Al", 0.0, 0.6517, 0.6517], ["Al", 0.3483, 0.0, 0.3483], ["Al", 0.6517, 0.0, 0.6517], ["Al", 0.5, 0.2804, 0.7804], ["Al", 0.5, 0.7196, 0.2196], ["Al", 0.2804, 0.5, 0.7804], ["Al", 0.7196, 0.5, 0.2196]]}, "notes_on_the_results": {"doubts": ["For a field along at least one axis, the Hall coefficient's sign depends on the scattering.", "In r²SCAN its bands' parts of the mean Hall coefficient for equal paths nearly cancel, so unequal scattering could change even its sign."]}, "run_times": ["r²SCAN relaxation of the crystal, with a search for lower electronic states, in our DFT code (13 atoms): 858 s on 32 vCPUs (Intel Xeon).", "r²SCAN Fermi sheets at 295 K, with their orbits in a magnetic field, in our DFT code, in which at least one calculation stopped for want of memory: 145 s on 16 vCPUs (Intel Xeon).", "r²SCAN Fermi sheets at 295 K, with their orbits in a magnetic field, in our DFT code (13 atoms): 217 s on 16 vCPUs (Intel Xeon).", "r²SCAN Fermi sheets at 0 K, with their orbits in a magnetic field, in our DFT code, 2 runs (13 atoms): 37 to 156 s each on 16 vCPUs (AMD EPYC, Intel Xeon).", "PBEsol Fermi sheets at 295 K, with their orbits in a magnetic field, in our DFT code, in which at least one calculation stopped for want of memory: 71 s on 16 vCPUs (AMD EPYC).", "PBEsol Fermi sheets at 295 K, with their orbits in a magnetic field, in our DFT code (13 atoms): 65 s on 16 vCPUs (AMD EPYC).", "LAK Fermi sheets at 295 K, with their orbits in a magnetic field, in our DFT code, in which at least one calculation stopped for want of memory: 102 s on 16 vCPUs (AMD EPYC).", "LAK Fermi sheets at 295 K, with their orbits in a magnetic field, in our DFT code (13 atoms): 58 s on 16 vCPUs (AMD EPYC).", "HSE06 Fermi sheets at 295 K, with their orbits in a magnetic field, in our DFT code, in which at least one calculation stopped for want of memory: 478 s on 16 vCPUs (Intel Xeon).", "HSE06 Fermi sheets at 295 K, with their orbits in a magnetic field, in our DFT code (13 atoms): 102 s on 16 vCPUs (Intel Xeon).", "r²SCAN with spin–orbit coupling Fermi sheets at 295 K, with their orbits in a magnetic field, in our DFT code, in which at least one calculation stopped for want of memory: 210 s on 16 vCPUs (AMD EPYC).", "r²SCAN with spin–orbit coupling Fermi sheets at 295 K, with their orbits in a magnetic field, in our DFT code (13 atoms): 128 s on 16 vCPUs (AMD EPYC).", "r²SCAN Fermi sheets at 295 K, for the sum over their triangles, in our DFT code (13 atoms): 994 s on 16 vCPUs (Intel Xeon).", "PBEsol Fermi sheets at 295 K, for the sum over their triangles, in our DFT code (13 atoms): 104 s on 16 vCPUs (AMD EPYC).", "LAK Fermi sheets at 295 K, for the sum over their triangles, in our DFT code (13 atoms): 160 s on 16 vCPUs (Intel Xeon).", "HSE06 Fermi sheets at 295 K, for the sum over their triangles, in our DFT code, 2 runs (13 atoms): 430 to 1,387 s each on 16 vCPUs (Intel Xeon).", "r²SCAN with spin–orbit coupling Fermi sheets at 295 K, for the sum over their triangles, in our DFT code, in which at least one calculation stopped for want of memory: 93 s on 16 vCPUs (AMD EPYC).", "r²SCAN with spin–orbit coupling Fermi sheets at 295 K, for the sum over their triangles, in our DFT code (13 atoms): 121 s on 32 vCPUs (AMD EPYC)."]}